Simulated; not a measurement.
{"formula": "Ni7GeSi2", "space_group": "I4/mmm", "property": "relaxed structure and formation energy", "method": {"name": "r²SCAN", "program": "dft", "known_error": "On alloys and other crystals with few anions or none in our tests, it missed measured formation enthalpies by 0.05 eV per atom and volumes by 1.5% on average. Its competing phases and elements may have used any of our builds. Put on one zero, their energies agreed within 0.13 meV per atom in nine of ten, but about one magnetic run in fifty ended in another state."}, "notes": ["A learned potential took the relaxation's first steps, and DFT finished it. No distortion of lower symmetry was looked for, except any that an order of spins or orbitals brings, so the crystal may be unstable against one.", "The hull is built from a list of measured and predicted phases of these elements, in the same method. Most of those were relaxed by a learned potential and then loosely by DFT, which in a few left the potential's cell as it was.", "In our tests the cohesive energies of 22 transition metals missed by 0.4 eV per atom on average, and a compound carries its elements' errors in proportion.", "The states at the Fermi level are averaged over about 0.1 eV.", "A label such as Ni1 counts that element's sites, in the structure's order.", "The formation energy is relative to ferromagnetic fcc Ni, diamond Ge and diamond Si.", "Our list of phases has no other structure of this formula, so none was compared."], "values": {"formation_energy_eV_per_atom": -0.335, "energy_above_hull_meV_per_atom": 83, "cohesive_energy_eV_per_atom": 4.91, "band_gap_eV": 0.0, "states_at_fermi_level_per_eV_per_atom": 0.42, "unenhanced_sommerfeld_coefficient_mJ_per_K2_per_mol_of_atoms": 0.98, "density_g_per_cm3": 7.68, "volume_Å3_per_atom": 11.67, "magnetic_order": "none", "dimensions_of_bonding": 3, "is_polar": false, "nearest_neighbours_Å": {"Ni–Si": 2.25, "Ni–Ge": 2.49, "Ni–Ni": 2.49}, "neighbours": {"Ni1": "8 Ni at 2.49 Å and 4 Ge at 2.58 Å [cuboctahedron]", "Ni2": "4 Si at 2.28 Å and 6 Ni (4 at 2.58 and 2 at 2.69 Å)", "Ni3": "2 Si at 2.25 Å (108° apart), 7 Ni (2 at 2.49, 4 at 2.58 and 1 at 2.69 Å) and 2 Ge at 2.49 Å", "Ge": "12 Ni (8 at 2.49 and 4 at 2.58 Å) [cuboctahedron]", "Si": "8 Ni (4 at 2.25 and 4 at 2.28 Å) [cube]"}, "shortest_distances_of_other_pairs_Å": {"Ge–Ge": 3.65, "Si–Si": 3.65, "Ge–Si": 3.97}, "lowest_mixture_of_other_formulas": [{"formula": "Ni6Ge2Si", "space_group": "P-62m", "share_of_atoms": 0.45, "formation_energy_eV_per_atom": -0.363, "structure_is_from": "OQMD"}, {"formula": "Ni3Si", "space_group": "Pm-3m", "share_of_atoms": 0.4, "formation_energy_eV_per_atom": -0.437, "structure_is_from": "the Materials Project"}, {"formula": "Ni2Si", "space_group": "Pnma", "share_of_atoms": 0.15, "formation_energy_eV_per_atom": -0.529, "structure_is_from": "the Materials Project"}], "energy_above_that_mixture_meV_per_atom": 83}, "structure": {"cell": {"a": 3.647, "c": 17.551}, "sites": [["Ni", "2a", 0, 0, 0], ["Ni", "4d", 0, 0.5, 0.25], ["Ni", "8g", 0, 0.5, 0.0965], ["Ge", "2b", 0, 0, 0.5], ["Si", "4e", 0, 0, 0.1721]], "relaxed_in": "r²SCAN", "before_relaxation": {"source": "a calculated one from the Alexandria database", "space_group": "I4/mmm", "cell": {"a": 3.675, "c": 17.864}, "sites": [["Ni", "2a", 0, 0, 0], ["Ni", "4d", 0, 0.5, 0.25], ["Ni", "8g", 0, 0.5, 0.097], ["Ge", "2b", 0, 0, 0.5], ["Si", "4e", 0, 0, 0.1722]]}}, "notes_on_the_results": {"notes": ["No lower state came from starting with parallel spins."]}, "run_times": {"relaxation_and_ground_state": ["The learned potential PET-OMat, first guess at the structure, which DFT may not use (10 atoms): 9 s on 4 vCPUs (AMD EPYC).", "r²SCAN single point, 5 runs (10 atoms): from 7 s (256 k-points, light settings) to 16 s (800 k-points) on 4 vCPUs (AMD EPYC), summing to 60 s.", "r²SCAN relaxation (10 atoms, 400 k-points, 6 steps): 12 s on 16 vCPUs (AMD EPYC).", "r²SCAN single point with band energies (10 atoms, 512 k-points, bands at 184 k-points): 12 s on 16 vCPUs (AMD EPYC).", "Together these used 11 vCPU-minutes."]}}